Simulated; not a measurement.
{"formula": "FeRhF", "space_group": "P2/m", "property": "altermagnetism and spin splitting", "method": {"name": "r²SCAN", "program": "dft", "known_error": "Its classing of a given order agreed with a second analysis for all 137 antiferromagnets in our tests, so it is as sure as the calculated order and structure."}, "notes": ["The remaining notes are on the crystal's structure and ground state.", "Without a U, r²SCAN can turn an insulating oxide or halide with moments into a metal.", "r²SCAN can give a metal moments that are too large, or that the real one lacks, and can choose the wrong order."], "caution": "The crystal's structure or ground state is in some doubt; see the notes after the results.", "values": {"is_altermagnet": false, "largest_spin_moment_within_a_sphere_μB": 3.33}, "structure": {"cell": {"a": 4.475, "b": 2.858, "c": 5.813, "beta": 96.24}, "sites": [["Fe", "2m", 0.2605, 0, 0.7337], ["Rh", "2n", 0.2316, 0.5, 0.3771], ["F", "1a", 0, 0, 0], ["F", "1e", 0.5, 0.5, 0]], "relaxed_in": "r²SCAN", "starting_structure": "a calculated one from the Open Quantum Materials Database"}, "ground_state": {"method": "r²SCAN", "program": "dft", "energy_above_hull_meV_per_atom": 408, "magnetic_order": "antiferromagnetic"}, "notes_on_the_results": {"notes": ["In the calculated order, spins are parallel out to 3.38 Å, and opposed in all of the Fe–Fe pairs at 3.57 Å and in none at 3.64 Å. The real crystal's pattern can be another.", "It isn't an altermagnet, since a translation takes one spin's atoms to the other's, which makes the two spins' bands the same at every k-point. None of the orders that were searched is one.", "The remaining notes are on the crystal's structure and ground state.", "The ground state leaves out spin–orbit coupling, which is strong on Rh, and can change or remove the moments, and with them the order and any gap."]}}